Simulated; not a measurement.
{"formula": "Mg", "space_group": "P6_3/mmc", "property": "the optical frequencies, with the atoms that move in each", "method": {"name": "lattice dynamics at Γ, starting from the crystal as relaxed in optB86b-vdW", "program": "VASP 6.6.1", "run_in": "optB86b-vdW", "as_run": ["VASP calculated the vibrations at Γ from displacements in optB86b-vdW, for the relaxed crystal."], "in_general": "The harmonic frequencies at the zone centre of the primitive cell are calculated in the ground state's own method and magnetic order, for a metal or an insulator. They leave out the longitudinal shift, anharmonicity and the rest of the zone, so they can't show that a crystal is stable. Against 15 or more crystals' measurements, r²SCAN's and HSE06's highest frequency was typically 2 or 3% off, more if soft. Our DFT code gives the force constants, or VASP the forces on displaced atoms, from which our own scripts take them. The scripts impose the crystal's symmetry and the acoustic sum rule, and find the modes."}, "notes": ["VASP calculated the vibrations at Γ from displacements in optB86b-vdW, for the relaxed crystal."], "structure": {"cell": {"a": 3.174, "c": 5.212}, "sites": [["Mg", "2c", "1/3", "2/3", 0.25]], "relaxed_in": "optB86b-vdW", "starting_structure": "a measured one from the Crystallography Open Database"}, "values": {"lowest_optical_vibration_at_Γ_in_cm⁻¹": 124, "highest_vibration_at_Γ_without_the_longitudinal_shift_in_cm⁻¹": 246}, "notes_on_the_results": {"notes": ["Optical vibrations at Γ in cm⁻¹: 124 (×2), 246.", "The root mean square of all the frequencies at Γ, with the three acoustic ones as zero, is 123 cm⁻¹."]}, "run_times": {"this_calculation": ["VASP, optB86b-vdW forces in one displaced cell for Γ phonons, 2 runs (2 atoms, 5,733 k-points): 75 s to 1.9 min each on 16 vCPUs (Intel Xeon)."]}}